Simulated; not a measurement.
{"formula": "Sc3TiIr4", "space_group": "P4/mmm", "property": "optical response and colour of a metal", "method": {"name": "r²SCAN", "program": "dft", "known_error": "In our tests on 21 metals, its reflectance near 633 nm missed the measured one by 4 percentage points in the median, but by 19 to 28 in copper, TiN and AuAl₂, and in an earlier test by 38 in VN."}, "notes": ["The spectrum is that of independent particles, without local fields or spin–orbit coupling. The free electrons' damping isn't calculated, but taken as 0.1 eV. The transitions between bands are smeared by 0.1 eV, and their lifetimes, which would smooth peaks and dips, are left out.", "A reflectance is a flat surface's at normal incidence, and the colour is that of its mirror reflection in daylight. They and ε are means over polarisations. The film is free-standing and has that mean ε, and the sunlight is AM1.5G. The sphere is far smaller than the wavelength, and a value for a range is a mean over photon energy. The dip is the lowest clear local minimum from 390 to 750 nm, and its place is only rough.", "The lowest plasmon is taken as the first energy at which ε₁ rises through zero with an ε₂ under 2, or under 5 if that zero is sharp. The strongest peak of energy loss can lie far higher. Over 8 eV ε₁ often grazes zero, so the plasmon can be many eV wide, and another zero could have counted. Its energy hasn't been tested against measurement."], "structure": {"cell": {"a": 3.089, "c": 13.592}, "sites": [["Sc", "1a", 0, 0, 0], ["Sc", "2g", 0, 0, 0.2507], ["Ti", "1b", 0, 0, 0.5], ["Ir", "2h", 0.5, 0.5, 0.1274], ["Ir", "2h", 0.5, 0.5, 0.3878]], "relaxed_in": "r²SCAN", "starting_structure": "a calculated one from the Alexandria database"}, "values": {"unscreened_plasma_energy_of_free_electrons_eV": 4.52, "least_unscreened_plasma_energy_over_polarisations_eV": 3.24, "polarisation_of_plasmon_and_onset": "along c", "lowest_plasmon_eV": 13.21, "interband_onset_eV": null, "reflectance_percent": {"450 nm": 45, "550 nm": 48, "633 nm": 58, "650 nm": 60}, "permittivity_at_633_nm": {"ε1": -2.3, "ε2": 18}, "dip_in_reflectance": {"wavelength_nm": 490, "reflectance_percent": 43}, "interband_ε2": {"0.5 eV": 42, "0.75 eV": 34, "1 eV": 31, "1.25 eV": 34, "1.5 eV": 31, "2 eV": 17, "3 eV": 15, "5 eV": 16}, "plasmonic_quality_−ε1/ε2_at_633_nm": 0.12, "colour_CIELAB": {"L*": 75, "a*": 7, "b*": 5, "C*": 8}, "sunlight_absorbed_by_an_opaque_piece_percent": 41, "daylight_through_a_10_nm_film_percent": 28, "width_of_hyperbolic_range_eV": 0.0, "absorption_of_a_small_sphere_in_water_um2_per_um3": {"400 to 700 nm": 15, "700 to 1350 nm": 3.4}, "mean_interband_ε2_from_800_to_2500_nm": 34}, "ground_state": {"method": "r²SCAN", "program": "dft", "energy_above_hull_meV_per_atom": 20, "magnetic_order": "none"}, "notes_on_the_results": {"notes": ["The free electrons' plasma energy is 4.52 eV (3.2 across c and 6.4 along c). The plasmon is given for light polarised along c, where the crystal conducts best. That polarisation's ε₁ first rises through zero at 2.38 eV, but with an ε₂ of 6.3 that is too damped to count as a plasmon. The lowest zero that is sharp, or has little loss, is the plasmon at 13.21 eV.", "Up to 8 eV, the mean ε₂ of the transitions between bands has a local peak of 18 at 4.7 eV. For light polarised along c, the ε₂ of the transitions between bands is already over 1 at 0.3 eV, the lowest energy that is looked at, so no onset is given. A clear window, in which it stays under 1 just above the plasmon, is looked for only where the plasmon lies under 5 eV.", "At 633 nm, depending on the polarisation, it reflects 56% across c and 62% along c, a contrast of 6 points.", "Between 0.5 and 5 eV, a small sphere of it in water absorbs with its most prominent peak at 2.25 eV, where its cross-section for each volume is 18 μm² per μm³ and ε is −1.8 + 6.9i for the polarisation that absorbs most. By 5 eV that cross-section has risen further, to 35. The sphere's plasmon needs ε₁ near −3.5 and a small ε₂.", "From 0.66 eV to 1.68 eV, ε₁ is negative for one polarisation and positive for another, and that is the widest of several such stretches. But to count as hyperbolic it has to be larger in size than ε₂ in both, and no such range is 0.05 eV wide. Within that stretch it comes nearest at 1.04 eV, where ε is 22 + 29i across c and −34 + 42i along c."]}, "run_times": {"this_property": ["r²SCAN single point with independent-particle optics (8 atoms, 484 k-points, 242-point k-mesh for the optics, 138 bands, k·p interpolation between the k-points): 1.9 min on 4 vCPUs (AMD EPYC)."]}}